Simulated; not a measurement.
{"formula": "BaHgSnSe4", "space_group": "Ama2", "property": "electric field gradients and quadrupole couplings", "method": {"name": "r²SCAN+rVV10", "program": "dft", "known_error": "These runs use's own PAW data, which differ from the ground state's."}, "notes": ["The gradients are for atoms at rest. Vzz is the tensor's principal value of largest size. A coupling is the size of eQVzz/h, for the isotope's tabulated quadrupole moment Q (Stone, IAEA, INDC(NDS)-0833, 2021). A site's number counts its element's sites in the structure's order.", "Spin–orbit coupling is left out, which can move the gradients at and beside Hg and Sn. In our tests it moved some heavy elements' by next to nothing, and Bi's in Bi₂Se₃ by over half.", "We haven't compared a gradient at Hg with measurement, so the known error doesn't cover it.", "The remaining notes are on the crystal's structure and ground state.", "The gap in r²SCAN+rVV10 is typically 20 to 30% too narrow, by our tests."], "caution": "Some of these results are doubtful; see the notes after them.", "structure": {"cell": {"a": 11.316, "b": 11.269, "c": 6.88}, "sites": [["Ba", "4a", 0, 0, 0], ["Hg", "4b", 0.25, 0.1717, 0.4421], ["Sn", "4b", 0.25, 0.2837, 0.9836], ["Se", "4b", 0.25, 0.0888, 0.7877], ["Se", "4b", 0.25, 0.4457, 0.738], ["Se", "8c", 0.0755, 0.2643, 0.2162]], "relaxed_in": "r²SCAN+rVV10", "starting_structure": "a calculated one, made by putting other elements into a structure from the Materials Project or the Crystallography Open Database and relaxing it with the learned potential PET-OMat"}, "values": {"sites": {"Ba": {"Vzz_1e21_V_per_m2": 4.82, "asymmetry": 0.8, "isotope": "137Ba", "quadrupole_coupling_size_MHz": 27.5, "highest_NQR_line_MHz": 15.2}, "Hg": {"Vzz_1e21_V_per_m2": -24.5, "asymmetry": 0.91, "Vzz_axis": "towards a neighbouring Se", "isotope": "201Hg", "quadrupole_coupling_size_MHz": 229, "highest_NQR_line_MHz": 129}, "Sn": {"Vzz_1e21_V_per_m2": -6.53, "asymmetry": 0.44}, "Se1": {"Vzz_1e21_V_per_m2": -29.7, "asymmetry": 0.52}, "Se2": {"Vzz_1e21_V_per_m2": 33.0, "asymmetry": 0.34}, "Se3": {"Vzz_1e21_V_per_m2": -26.0, "asymmetry": 0.93}}}, "ground_state": {"method": "r²SCAN+rVV10", "program": "dft", "energy_above_hull_meV_per_atom": 0, "magnetic_order": "none"}, "notes_on_the_results": {"notes": ["Where the asymmetry is near 1, Vzz's sign and axis say little."]}, "run_times": {"this_property": ["r²SCAN+rVV10 single point with electric field gradients (14 atoms, 108 k-points): 2.0 min on 4 vCPUs (Intel Xeon)."]}}